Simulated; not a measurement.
{"formula": "C4H14Ga2N2Se5", "space_group": "C2/c", "property": "electric field gradients and quadrupole couplings", "method": {"name": "r²SCAN+rVV10", "program": "dft", "known_error": "In our tests on 74 crystals, 83 quadrupole couplings of various elements lay typically 10% from the measured ones, and within 25% four times in five, though small ones can be far off."}, "notes": ["The gradients are for atoms at rest. Vzz is the tensor's principal value of largest size. A coupling is the size of eQVzz/h, for the isotope's tabulated quadrupole moment Q (Stone, IAEA, INDC(NDS)-0833, 2021). A site's number counts its element's sites in the structure's order.", "Our tests had no ²H, and no ¹⁴N in a molecule. Where water or a CH₃, NH₃ or NH₄ group turns, a measured coupling is an average, and can be far smaller.", "The remaining notes are on the crystal's structure and ground state.", "The gap in r²SCAN+rVV10 is typically 20 to 30% too narrow, by our tests."], "caution": "Some of these results are doubtful; see the notes after them.", "structure": {"cell": {"a": 11.585, "b": 11.699, "c": 10.92, "beta": 109.26}, "sites": [["N", "8f", 0.2147, 0.0607, 0.1219], ["H", "8f", 0.0682, 0.0826, 0.9508], ["H", "8f", 0.131, 0.2602, 0.8837], ["H", "8f", 0.1414, 0.2755, 0.047], ["H", "8f", 0.1711, 0.0995, 0.1799], ["H", "8f", 0.2116, 0.0587, 0.9295], ["H", "8f", 0.1924, 0.4284, 0.8401], ["H", "8f", 0.1995, 0.0274, 0.6235], ["Ga", "8f", 0.1222, 0.2715, 0.4009], ["C", "8f", 0.1651, 0.1048, 0.9867], ["C", "8f", 0.183, 0.2328, 0.9824], ["Se", "4e", 0, 0.1335, 0.25], ["Se", "8f", 0.0125, 0.4521, 0.3628], ["Se", "8f", 0.1777, 0.2207, 0.6265]], "relaxed_in": "r²SCAN+rVV10", "starting_structure": "a measured one from the Crystallography Open Database"}, "values": {"sites": {"N": {"Vzz_1e21_V_per_m2": 1.74, "asymmetry": 0.62, "isotope": "14N", "quadrupole_coupling_size_MHz": 0.862, "highest_NQR_line_MHz": 0.78}, "H1": {"Vzz_1e21_V_per_m2": 2.68, "asymmetry": 0.08, "isotope": "2H", "quadrupole_coupling_size_MHz": 0.185, "highest_NQR_line_MHz": 0.142}, "H2": {"Vzz_1e21_V_per_m2": 2.69, "asymmetry": 0.06, "isotope": "2H", "quadrupole_coupling_size_MHz": 0.186, "highest_NQR_line_MHz": 0.142}, "H3": {"Vzz_1e21_V_per_m2": 2.62, "asymmetry": 0.04, "isotope": "2H", "quadrupole_coupling_size_MHz": 0.181, "highest_NQR_line_MHz": 0.138}, "H4": {"Vzz_1e21_V_per_m2": 2.74, "asymmetry": 0.05, "isotope": "2H", "quadrupole_coupling_size_MHz": 0.19, "highest_NQR_line_MHz": 0.144}, "H5": {"Vzz_1e21_V_per_m2": 2.66, "asymmetry": 0.07, "isotope": "2H", "quadrupole_coupling_size_MHz": 0.184, "highest_NQR_line_MHz": 0.141}, "H6": {"Vzz_1e21_V_per_m2": 3.12, "asymmetry": 0.05, "isotope": "2H", "quadrupole_coupling_size_MHz": 0.216, "highest_NQR_line_MHz": 0.164}, "H7": {"Vzz_1e21_V_per_m2": 2.4, "asymmetry": 0.02, "isotope": "2H", "quadrupole_coupling_size_MHz": 0.166, "highest_NQR_line_MHz": 0.125}, "Ga": {"Vzz_1e21_V_per_m2": -1.3, "asymmetry": 0.81, "Vzz_axis": "at 27° to its shortest bond (to Se)", "isotope": "69Ga", "quadrupole_coupling_size_MHz": 5.39, "highest_NQR_line_MHz": 2.98}, "C1": {"Vzz_1e21_V_per_m2": 3.88, "asymmetry": 0.14}, "C2": {"Vzz_1e21_V_per_m2": 0.78, "asymmetry": 0.94}, "Se1": {"Vzz_1e21_V_per_m2": -22.8, "asymmetry": 0.32}, "Se2": {"Vzz_1e21_V_per_m2": 51.2, "asymmetry": 0.81}, "Se3": {"Vzz_1e21_V_per_m2": -22.0, "asymmetry": 0.29}}}, "ground_state": {"method": "r²SCAN+rVV10", "program": "dft", "energy_above_hull_meV_per_atom": 8, "magnetic_order": "none"}, "notes_on_the_results": {"notes": ["By Löwdin's projections, Ga's p orbital along the axis of Vzz holds 0.57 electrons, and the two across it 0.58 each on average. These counts move charge from anions to cations, so they compare only between sites with like neighbours, and to about 0.03 electron. In our tests an imbalance of under 0.2 electron followed the gradient poorly.", "Where the asymmetry is near 1, Vzz's sign and axis say little."]}, "run_times": {"this_property": ["r²SCAN+rVV10 single point with electric field gradients (54 atoms, 64 k-points): 29 s on 16 vCPUs (AMD EPYC).", "r²SCAN+rVV10 single point (54 atoms, 64 k-points): 39 s on 16 vCPUs (AMD EPYC).", "Together these used 18 vCPU-minutes."]}}